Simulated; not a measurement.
{"formula": "Y3ScS6", "space_group": "R-3", "property": "Bader charges", "method": {"name": "r²SCAN, with Bader's analysis of the density", "program": "our DFT code", "known_error": "In our tests on over 100 crystals, our DFT code's and VASP's mean charges of an element differed by 0.01 e in the median, and by about 0.3 e at most, in perchlorates, where our DFT code's match a calculation with all the electrons."}, "notes": ["A Bader charge is not an oxidation state: in a salt it's usually smaller, and in an alloy it also counts how the atoms share the space.", "Our own script averages the atoms' charges, and gives any maximum of the density on a bond between two like atoms of a non-metal or metalloid to those atoms.", "The remaining notes are on the crystal's structure and ground state.", "The gap in r²SCAN is typically 20 to 30% too narrow, by our tests."], "caution": "The crystal's structure or ground state is in some doubt; see the notes after the results.", "structure": {"cell": {"a": 11.283, "c": 13.362}, "sites": [["Y", "18f", 0.0504, 0.2712, 0.2008], ["Sc", "3a", 0, 0, 0], ["Sc", "3b", 0, 0, 0.5], ["S", "18f", 0.0208, 0.2049, 0.398], ["S", "18f", 0.0309, 0.1912, 0.882]], "relaxed_in": "r²SCAN", "starting_structure": "a calculated one from the Alexandria database"}, "values": {"mean_charges_e": {"Y": 2.06, "Sc": 1.9, "S": -1.35}, "mean_basin_volumes_Å3": {"Y": 15.1, "Sc": 10.0, "S": 31.7}}, "ground_state": {"method": "r²SCAN", "program": "our DFT code", "energy_above_hull_meV_per_atom": 19, "magnetic_order": "none"}, "notes_on_the_results": {"notes": ["The remaining notes are on the crystal's structure and ground state.", "Another structure of this formula, one built by analogy with a form of Er₃ScS₆, in space group P2_1/m, lies 7 meV per atom below the crystal."]}, "run_times": {"this_property": ["Our DFT code, r²SCAN single point with Bader charges (20 atoms, 81 k-points): 10 s on 16 vCPUs (AMD EPYC)."]}}